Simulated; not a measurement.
{"formula": "Tl4SmDy3S8", "space_group": "R-3m", "property": "refractive index and optical absorption", "method": {"name": "r²SCAN+rVV10 by independent particles, moved to HSE06's gap, without excitons, local fields, phonons or spin–orbit coupling", "program": "our DFT code", "known_error": "We have no test with 4f electrons held in the core, and in our tests on 54 other crystals with direct gaps over 1.2 eV, it missed the refractive index measured below the gap by 3% on average."}, "notes": ["If p, d or f levels of Tl form a band edge, spin–orbit coupling mixes them, which can brighten a weak or forbidden transition, though not one that parity forbids, and can shrink the spread between polarisations. The 4f electrons of Sm and Dy are held in the core, so every transition from or to them is missing, and the real crystal can absorb light below these onsets.", "Spin–orbit coupling, which is left out, narrows the band gap by an estimated 0.12 eV, and may move the onsets by as much.", "The onsets share the error of HSE06's gap. In our tests on six semiconductors with 4f electrons in the core, HSE06's gap was narrower than the measured one, mostly an edge of absorption, by 0.35 eV on average and by up to 0.6.", "Coordinates of k are in the reciprocal axes of the conventional cell.", "The remaining notes are on the crystal's structure and ground state.", "Sm and Dy are calculated as trivalent, with their 4f electrons held in the core, so those moments and levels are left out. Their PAW files are pslibrary's, regenerated with an added f projector that was set by agreement with VASP.", "Sm's empty 4f level may really lie below the conduction band, and narrow the gap.", "The gap in r²SCAN+rVV10 is typically 20 to 30% too narrow, by our tests.", "With spin–orbit coupling a gap in r²SCAN+rVV10 is usually too narrow, so it needn't be nearer the real one than the gap without.", "The ground state's values with spin–orbit coupling are our DFT code's without it, plus the changes that VASP finds in r²SCAN, since our DFT code can't add it with our PAW files that hold 4f electrons in the core."], "caution": "The crystal's structure or ground state is in some doubt; see the notes after the results.", "structure": {"cell": {"a": 8.017, "c": 22.363}, "sites": [["Tl", "3a", 0, 0, 0], ["Tl", "9e", 0.5, 0, 0], ["Sm", "3b", 0, 0, 0.5], ["Dy", "9d", 0.5, 0, 0.5], ["S", "6c", 0, 0, 0.2331], ["S", "18h", 0.1641, 0.8359, 0.0995]], "relaxed_in": "r²SCAN+rVV10", "starting_structure": "a calculated one from the Alexandria database"}, "values": {"refractive_index_at_long_wavelengths": 2.59, "electronic_permittivity": 6.68, "refractive_index_at_589_nm": 2.76, "refractive_index_at_589_nm_by_polarisation": {"across c": 2.73, "along c": 2.82}, "birefringence_at_long_wavelengths": 0.07, "birefringence_at_589_nm": 0.088, "abbe_number": null, "onset_of_direct_absorption_at_1_per_μm_eV": 3.19, "onset_above_band_gap_eV": 1.16, "onset_of_direct_absorption_at_10_per_μm_eV": 3.73, "direct_absorption_at_589_nm_per_μm": 0, "efficiency_of_an_ideal_solar_cell_0.5_μm_thick_by_direct_absorption_percent": 2.0}, "ground_state": {"method": "r²SCAN+rVV10", "program": "our DFT code", "energy_above_hull_meV_per_atom": 2, "magnetic_order_without_4f_moments": "none"}, "notes_on_the_results": {"notes": ["Every transition is moved up by 0.43 eV, which makes the least direct gap 2.30 eV, as in HSE06. The band gap in HSE06 is 2.03 eV, and without phonons nothing is absorbed between the two. The calculated cell is nearly 4 copies of a smaller one, whose bands it folds together, so the least direct gap here may be an indirect gap of that smaller cell.", "The transition across r²SCAN+rVV10's least direct gap, at the zone-boundary point k = (0, 0, 1.5) in this cell's folded zone, is forbidden or nearly so: its Kane energy 2|p|²/m is under 0.01 eV. The first transition at that point whose mean Kane energy is 1 eV or more lies 0.78 eV higher.", "Direct absorption that is under 1 per μm, but can still matter in a thick piece, begins at the least direct gap of 2.30 eV.", "Some polarisation reaches 1 per μm at 3.14 eV, and at 3.28 eV all of them do, a spread of 0.13 eV. By axis, it is first reached at 3.28 eV across c and 3.14 eV along c.", "Up to 9 eV, the mean ε₂, smoothed by 0.1 eV, has peaks of 15 at 4.6 eV and 3.6 at 8.1 eV.", "The mean index rises by 0.1527 from 656 to 486 nm, for an Abbe number of 11.6, which doesn't count, since the crystal absorbs at or near those wavelengths.", "Sunlight (AM1.5G) offers 13.9 mA/cm² above the band gap of 2.03 eV, of which a film 500 nm thick on a mirror, with no reflection at its front, absorbs 1.3 by direct transitions. With only the radiative loss of a perfect absorber with that gap, a film's efficiency would be 2.0%.", "The remaining notes are on the crystal's structure and ground state.", "The ground state's band edges weren't searched for again with spin–orbit coupling, so its gap with that may be too wide."]}, "run_times": {"this_property": ["Our DFT code, HSE06 single point with band energies (16 atoms, 25 k-points, bands at 1 k-point): 67 s on 16 vCPUs (Intel Xeon).", "Our DFT code, r²SCAN+rVV10 single point with independent-particle optics (16 atoms, 50 k-points, 167 bands, k·p interpolation between the k-points): 2.5 min on 4 vCPUs (Intel Xeon).", "Our DFT code, r²SCAN+rVV10 single point with independent-particle optics (16 atoms, 50 k-points, 1 k-point for the optics, 49 empty bands): 39 s on 4 vCPUs (Intel Xeon).", "Together these used 30 vCPU-minutes."]}}